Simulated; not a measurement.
{"formula": "C6H4ClNO3", "space_group": "P2_1/c", "property": "relaxed structure and formation energy", "method": {"name": "r²SCAN+rVV10", "program": "dft", "known_error": "On molecular and organic crystals with hydrogen in our tests, none with a Hubbard U, it put 14 formation energies 0.1 eV per atom below their measured enthalpies, and made volumes 5% too small, on average. Its competing phases and elements may have used any of our builds. Put on one zero, their energies agreed within 0.13 meV per atom in nine of ten, but about one magnetic run in fifty ended in another state."}, "notes": ["The hull is built from a list of measured and predicted phases of these elements, in the same method. Most of those were relaxed by a learned potential and then loosely by DFT, which in a few left the potential's cell as it was.", "The formation energy leaves out zero-point energy, which matters with so much hydrogen, and in our tests those of compounds rich in N–H bonds lay 0.06 to 0.19 eV per atom below their measured enthalpies.", "The cohesive energy is relative to free atoms, and not to free molecules.", "An organic compound can lie far above the hull and still keep, since its bonds change only over high barriers.", "The groups are judged by their atoms' distances, and leave out bonds to metals.", "A label such as C1 counts that element's sites, in the structure's order.", "The formation energy is relative to graphite, H₂ molecules, O₂ molecules, N₂ molecules and Cl₂ molecules.", "In a crystal of molecules, the gap in r²SCAN+rVV10 was typically 35 to 45% narrower than by G₀W₀ in our tests."], "structure": {"cell": {"a": 5.239, "b": 10.604, "c": 11.501, "beta": 101.56}, "sites": [["C", "4e", 0.0571, 0.189, 0.0525], ["C", "4e", 0.0621, 0.6435, 0.8221], ["C", "4e", 0.0759, 0.1838, 0.5963], ["C", "4e", 0.2262, 0.7274, 0.7769], ["C", "4e", 0.249, 0.6513, 0.3194], ["C", "4e", 0.3781, 0.6792, 0.6916], ["H", "4e", 0.0506, 0.5465, 0.7922], ["H", "4e", 0.1376, 0.5227, 0.4329], ["H", "4e", 0.3741, 0.2253, 0.9012], ["H", "4e", 0.3779, 0.5816, 0.2935], ["O", "4e", 0.1756, 0.1454, 0.9774], ["O", "4e", 0.3713, 0.5689, 0.6609], ["O", "4e", 0.4784, 0.2339, 0.3479], ["N", "4e", 0.1129, 0.614, 0.4009], ["Cl", "4e", 0.2765, 0.0825, 0.5402]], "relaxed_in": "r²SCAN+rVV10", "before_relaxation": {"source": "a measured one from the Crystallography Open Database", "space_group": "P2_1/c", "cell": {"a": 5.469, "b": 10.529, "c": 11.795, "beta": 97.72}, "sites": [["C", "4e", 0.0459, 0.1909, 0.0516], ["C", "4e", 0.0674, 0.6428, 0.8213], ["C", "4e", 0.0687, 0.1828, 0.5977], ["C", "4e", 0.2353, 0.726, 0.7789], ["C", "4e", 0.2601, 0.6545, 0.3223], ["C", "4e", 0.3859, 0.6781, 0.6926], ["H", "4e", 0.056, 0.559, 0.788], ["H", "4e", 0.146, 0.542, 0.433], ["H", "4e", 0.368, 0.222, 0.885], ["H", "4e", 0.377, 0.594, 0.304], ["O", "4e", 0.1638, 0.1478, 0.9764], ["O", "4e", 0.371, 0.5704, 0.6573], ["O", "4e", 0.4638, 0.2355, 0.3409], ["N", "4e", 0.1233, 0.6167, 0.4036], ["Cl", "4e", 0.2754, 0.0829, 0.5453]]}}, "values": {"formation_energy_eV_per_atom": -0.48, "energy_above_hull_meV_per_atom": 218, "cohesive_energy_eV_per_atom": 5.16, "band_gap_eV": 3.05, "gap_is_direct": false, "least_direct_gap_eV": 3.31, "density_g_per_cm3": 1.84, "volume_Å3_per_atom": 10.43, "magnetic_order": "none", "covalent_groups_of_non_metals_per_formula_unit": {"C6H4ClNO3": 1}, "dimensions_of_bonding": 0, "is_polar": false, "nearest_neighbours_Å": {"H–O": 1.0, "H–N": 1.03, "C–H": 1.08, "C–O": 1.22, "C–C": 1.36, "C–Cl": 1.72}, "neighbours": {"C1": "1 O at 1.25 Å, 1 N at 1.38 Å and 1 C at 1.44 Å", "C2": "1 H at 1.08 Å and 2 C at 1.36 and 1.41 Å (C–C–C 120°)", "C3": "2 C at 1.36 and 1.44 Å (122° apart) and 1 Cl at 1.72 Å", "C4": "3 C (1 at 1.37, 1 at 1.41 and 1 at 1.47 Å)", "C5": "1 H at 1.08 Å, 1 N at 1.35 Å and 1 C at 1.37 Å (N–C–C 120°)", "C6": "2 O at 1.22 and 1.33 Å (124° apart) and 1 C at 1.47 Å", "H1 and H4": "1 C at 1.08 Å", "H2": "1 N at 1.03 Å, facing 1 O at 1.85 Å (N–H···O 175°)", "H3": "1 O at 1.00 Å, facing 1 O at 1.71 Å (O–H···O 173°)", "O1 and O2": "1 C at 1.22 to 1.25 Å", "O3": "1 H at 1.00 Å and 1 C at 1.33 Å", "N": "1 H at 1.03 Å and 2 C at 1.35 and 1.38 Å (C–N–C 125°)", "Cl": "1 C at 1.72 Å"}, "lowest_mixture_of_other_formulas": [{"formula": "NH4Cl", "space_group": "P-43m", "share_of_atoms": 0.4, "formation_energy_eV_per_atom": -0.706, "structure_is_from": "the Materials Project"}, {"formula": "CO2", "space_group": "Pa-3", "share_of_atoms": 0.3, "formation_energy_eV_per_atom": -1.384, "structure_is_from": "the Materials Project"}, {"formula": "C", "share_of_atoms": 0.3}], "energy_above_that_mixture_meV_per_atom": 218}, "measured": ["Measured at an unlisted temperature: a = 5.469 Å, b = 10.529 Å, c = 11.795 Å and β = 97.72° (Santos et al., The journal of physical chemistry. B, 2009; COD 1516412). The relaxed volume is 7.0% smaller. In the measured cell, the relaxed fractional coordinates put every atom but H within 0.11 Å of its measured place, and every H within 0.21 Å. A measured place of H is often rough, above all where it was found with X-rays, which hardly see H and put it too near the atom that it is bonded to.", "Measured: volume 11.22 Å³/atom (293 K, diffraction)."], "notes_on_the_results": {"notes": ["DFT reaches this structure both by itself and after a learned potential has taken the relaxation's first steps. No distortion of lower symmetry was looked for, except any that an order of spins or orbitals brings, so the crystal may be unstable against one.", "Its volume ends 7% smaller than in the measured structure from which it began. The calculation leaves out thermal and zero-point expansion.", "The strongest bonds, judged by their lengths, form separate C₆H₄O₃NCl groups, and the shortest contact between those is H–O at 1.71 Å. Between atoms other than H it is O–O at 2.71 Å.", "Learned potentials relaxed some other structures of this formula and put them higher, and DFT didn't calculate them. The nearest is in space group P-1, and is estimated to lie about 245 meV per atom higher.", "The relaxed crystal is itself among the listed phases, and the Materials Project or the COD lists a sample in its space group.", "No moments survive from a start with parallel spins.", "The band gap is indirect, from Γ to the zone-boundary point k = (0.5, 0.5, 0). The least direct gap lies at a point near k = (0.5, 0.36, 0). Here k is in the reciprocal axes of the conventional cell."]}, "run_times": {"relaxation_and_ground_state": ["The learned potential PET-MAD, first guess at the structure, which DFT may not use (60 atoms): 25 s on 4 vCPUs (Intel Xeon).", "r²SCAN+rVV10 single point, 2 runs (60 atoms, 16 k-points, spin-polarised): 25 to 29 s each on 16 vCPUs (Intel Xeon).", "r²SCAN+rVV10 relaxation, 5 runs (60 atoms): from 20 s (20 k-points, 2 steps) to 77 s (16 k-points, 15 steps) on 16 vCPUs, summing to 3.2 min.", "r²SCAN+rVV10 single point with band energies, 3 runs (60 atoms, 20 k-points): from 17 s (bands at 9 k-points) to 44 s (bands at 69 k-points) on 16 vCPUs (Intel Xeon), summing to 95 s.", "Together these used 93 vCPU-minutes."]}}